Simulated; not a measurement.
{"formula": "Mg5In6Al", "space_group": "Immm", "property": "electric field gradients and quadrupole couplings", "method": {"name": "r²SCAN", "program": "dft", "known_error": "In our tests on 74 crystals, 83 quadrupole couplings of various elements lay typically 10% from the measured ones, and within 25% four times in five, though small ones can be far off."}, "notes": ["The gradients are for atoms at rest. Vzz is the tensor's principal value of largest size. A coupling is the size of eQVzz/h, for the isotope's tabulated quadrupole moment Q (Stone, IAEA, INDC(NDS)-0833, 2021). A site's number counts its element's sites in the structure's order.", "Spin–orbit coupling is left out, which can move the gradients at and beside In. In our tests it moved some heavy elements' by next to nothing, and Bi's in Bi₂Se₃ by over half."], "caution": "Some of these results are doubtful; see the notes after them.", "structure": {"cell": {"a": 4.527, "b": 8.746, "c": 13.6}, "sites": [["Mg", "2a", 0, 0, 0], ["Mg", "4i", 0, 0, 0.3398], ["Mg", "4j", 0.5, 0, 0.1691], ["In", "4h", 0, 0.2505, 0.5], ["In", "8l", 0, 0.2504, 0.1665], ["Al", "2d", 0.5, 0, 0.5]], "relaxed_in": "r²SCAN", "starting_structure": "a calculated one from the Alexandria database"}, "values": {"sites": {"Mg1": {"Vzz_1e21_V_per_m2": -0.07, "asymmetry": 1.0, "isotope": "25Mg", "quadrupole_coupling_size_MHz": 0.352, "highest_NQR_line_MHz": 0.093}, "Mg2": {"Vzz_1e21_V_per_m2": -0.07, "asymmetry": 0.94, "isotope": "25Mg", "quadrupole_coupling_size_MHz": 0.342, "highest_NQR_line_MHz": 0.091}, "Mg3": {"Vzz_1e21_V_per_m2": 0.12, "asymmetry": 0.79, "isotope": "25Mg", "quadrupole_coupling_size_MHz": 0.579, "highest_NQR_line_MHz": 0.159}, "In1": {"Vzz_1e21_V_per_m2": -3.53, "asymmetry": 0.69, "isotope": "115In", "quadrupole_coupling_size_MHz": 65.8, "highest_NQR_line_MHz": 10.5}, "In2": {"Vzz_1e21_V_per_m2": -4.46, "asymmetry": 0.36, "isotope": "115In", "quadrupole_coupling_size_MHz": 83.2, "highest_NQR_line_MHz": 13.7}, "Al": {"Vzz_1e21_V_per_m2": 0.53, "asymmetry": 0.5, "Vzz_axis": "along b", "isotope": "27Al", "quadrupole_coupling_size_MHz": 1.89, "highest_NQR_line_MHz": 0.543}}}, "ground_state": {"method": "r²SCAN", "program": "dft", "energy_above_hull_meV_per_atom": 36, "magnetic_order": "none"}, "notes_on_the_results": {"notes": ["At Al, a coarser mesh of k-points changes the gradient by 16%.", "By Löwdin's projections, Al's p orbital along the axis of Vzz holds 0.60 electrons, and the two across it 0.76 each on average. These counts move charge from anions to cations, so they compare only between sites with like neighbours, and to about 0.03 electron. In our tests an imbalance of under 0.2 electron followed the gradient poorly.", "At Mg1, Mg2, Mg3, In1 and In2, a coarser mesh of k-points may change the gradient by up to a quarter, or by 0.04 × 10²¹ V/m² where it is small.", "Where the asymmetry is near 1, Vzz's sign and axis say little."]}, "run_times": {"this_property": ["r²SCAN single point with electric field gradients, 2 runs (12 atoms): 9 s (324 k-points) and 12 s (675 k-points) on 16 vCPUs (AMD EPYC).", "r²SCAN single point (12 atoms, 324 k-points): 11 s on 16 vCPUs (AMD EPYC).", "Together these used 8.5 vCPU-minutes."]}}